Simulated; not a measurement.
{"formula": "Ca2Pd5InGe2", "space_group": "P4/mbm", "property": "optical response and colour of a metal", "method": {"name": "r²SCAN", "program": "dft", "known_error": "In our tests on 21 metals, its reflectance near 633 nm missed the measured one by 4 percentage points in the median, but by 19 to 28 in copper, TiN and AuAl₂, and in an earlier test by 38 in VN."}, "notes": ["The spectrum is that of independent particles, without local fields or spin–orbit coupling. The free electrons' damping isn't calculated, but taken as 0.1 eV. The transitions between bands are smeared by 0.1 eV, and their lifetimes, which would smooth peaks and dips, are left out.", "A reflectance is a flat surface's at normal incidence, and the colour is that of its mirror reflection in daylight. They and ε are means over polarisations. The film is free-standing and has that mean ε, and the sunlight is AM1.5G. The sphere is far smaller than the wavelength, and a value for a range is a mean over photon energy.", "The lowest plasmon is taken as the first energy at which ε₁ rises through zero with an ε₂ under 2, or under 5 if that zero is sharp. The strongest peak of energy loss can lie far higher. Over 8 eV ε₁ often grazes zero, so the plasmon can be many eV wide, and another zero could have counted. Its energy hasn't been tested against measurement."], "values": {"unscreened_plasma_energy_of_free_electrons_eV": 3.92, "least_unscreened_plasma_energy_over_polarisations_eV": 3.03, "polarisation_of_plasmon_and_onset": "along c", "lowest_plasmon_eV": 10.88, "interband_onset_eV": null, "reflectance_percent": {"450 nm": 47, "550 nm": 50, "633 nm": 61, "650 nm": 62}, "permittivity_at_633_nm": {"ε1": -8.7, "ε2": 13}, "interband_ε2": {"0.5 eV": 68, "0.75 eV": 63, "1 eV": 30, "1.25 eV": 24, "1.5 eV": 17, "2 eV": 11, "3 eV": 7.5, "5 eV": 6.3}, "plasmonic_quality_−ε1/ε2_at_633_nm": 0.69, "colour_CIELAB": {"L*": 77, "a*": 5, "b*": 5, "C*": 7}, "sunlight_absorbed_by_an_opaque_piece_percent": 38, "daylight_through_a_10_nm_film_percent": 40, "width_of_hyperbolic_range_eV": 0.0, "absorption_of_a_small_sphere_in_water_um2_per_um3": {"400 to 700 nm": 25, "700 to 1350 nm": 6.2}, "mean_interband_ε2_from_800_to_2500_nm": 40}, "structure": {"cell": {"a": 10.155, "c": 3.562}, "sites": [["Ca", "4g", 0.1744, 0.6744, 0], ["Pd", "2c", 0, 0.5, 0.5], ["Pd", "8j", 0.061, 0.2085, 0.5], ["In", "2a", 0, 0, 0], ["Ge", "4g", 0.3749, 0.8749, 0]], "relaxed_in": "r²SCAN", "starting_structure": "a calculated one from the Alexandria database"}, "ground_state": {"method": "r²SCAN", "program": "dft", "energy_above_hull_meV_per_atom": 71, "magnetic_order": "none"}, "notes_on_the_results": {"notes": ["The free electrons' plasma energy is 3.92 eV (3.0 across c and 5.3 along c). The plasmon is given for light polarised along c, where the crystal conducts best. That polarisation's ε₁ first rises through zero at 3.64 eV, but with an ε₂ of 5.6 that is too damped to count as a plasmon. The lowest zero that is sharp, or has little loss, is the plasmon at 10.88 eV.", "Up to 8 eV, the mean ε₂ of the transitions between bands has a local peak of 8.4 at 4.2 eV. For light polarised along c, the ε₂ of the transitions between bands is already over 1 at 0.3 eV, the lowest energy that is looked at, so no onset is given. A clear window, in which it stays under 1 just above the plasmon, is looked for only where the plasmon lies under 5 eV.", "At 633 nm, by axis, ε is −4.8 + 9.2i across c and −16 + 19i along c. Depending on the polarisation, it reflects 55% across c and 72% along c, a contrast of 18 points by the unrounded values.", "The absorption of a small sphere of it in water has no strong, clear peak between 0.5 and 5 eV, but rises to 66 μm² per μm³ by 5 eV. The sphere's plasmon needs ε₁ near −3.5 and a small ε₂.", "From 2.28 eV to 3.64 eV, ε₁ is negative for one polarisation and positive for another, and that is the widest of several such stretches. But to count as hyperbolic it has to be larger in size than ε₂ in both, and no such range is 0.05 eV wide. Within that stretch it comes nearest at 2.96 eV, where ε is 2.1 + 8.9i across c and −5.1 + 4.7i along c."]}, "run_times": {"this_property": ["r²SCAN single point with independent-particle optics (20 atoms, 162 k-points, 331 bands, k·p interpolation between the k-points): 8.6 min on 4 vCPUs (Intel Xeon)."]}}